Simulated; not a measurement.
{"material": "amorphous As₂₄Te₇₆", "family": "infrared chalcogenide glasses", "design": {"base": "Te", "second": "As", "second_percent": 24, "third": null, "third_percent": 0, "fourth": null, "fourth_percent": 0}, "nominal_atomic_percent": {"As": 24.0, "Te": 76.0}, "method": "One cell of this glass, which learned potentials quenched from the melt and DFT then relaxed. One cell's values scatter about the glass's. The melts were cooled under a load, which was chosen to bring six trial glasses near their measured densities. So fast a quench leaves more disorder than a real glass has, and the composition may really crystallise or unmix. VASP then calculated the cells in r²SCAN+rVV10 at one k-point, without spin. A cell counts as relaxed if no force is over 0.15 eV/Å. A learned potential proposes how the ions follow a strain or a field, and directions in which it slides are pinned. That can leave one cell's modulus a fifth too high. The moduli are Voigt's averages, an upper bound. Neighbours are counted within 0.4 Å of the sum of their covalent radii but not across four-membered rings, and their means are over the atoms. The mean bond length averages each kind of bond's median. The formation energy is from the elements' crystals and molecules, whose runs had their own cutoff and k-meshes, with no correction. The electrons' responses are plain r²SCAN's. The spectrum is of independent electrons on a finer mesh, with the empty bands raised by HSE06's shift. Tauc's line is fitted where α is 100,000 to 400,000 per cm. The index is at 1550 nm, from that spectrum alone. The index leaves out the defects' absorption, below the Tauc gap or under 0.25 eV in r²SCAN. A nearly gapless cell's index can be a fifth from the others'.", "check_against_measurements": {"summary": "Against measurements on chalcogenide films and glasses, this method's mean error, and its root-mean-square error in a change, were: density 3% low and 4% (32 cases, and 1 with no value); Young's modulus 14% low and 20% (32 cases); index 7% high and 11% (18 cases); dielectric constant κ 4% high and 24% (8 cases, and 2 with no value); Tauc gap 22% low and 29% (27 cases). Over amorphous materials of all sorts, they were 1% high and 2% for 50 bond lengths, and 1% high and 13% for 53 coordination numbers. Between like materials the Tauc gap did no better than predicting no change. There were too few cases to judge dielectric constant κ. No formation energy or thermal conductivity was compared.", "properties": {"density": {"bar": "met", "least_change_taken_as_resolved": "10%"}, "Young's modulus": {"bar": "missed, with an error in a change of 20%, against a bar of 13% and 44% for predicting no change", "least_change_taken_as_resolved": "22%"}, "refractive index": {"bar": "missed, with an error in a change of 11%, against a bar of 3.5% and 22% for predicting no change", "least_change_taken_as_resolved": "13%"}, "mean bond length": {"bar": "missed, with an error in a change of 2.7% among films, against a bar of 2% and 22% for predicting no change", "least_change_taken_as_resolved": "4%"}, "mean coordination number": {"bar": "missed, with an error in a change of 13% (15% among films), against a bar of 10% and 69% for predicting no change", "least_change_taken_as_resolved": "17%"}}, "failed": {"Tauc gap, between like materials": "an error in a change of 29%, against a bar of 9% and 24% for predicting no change"}}, "atoms_in_the_cell": {"As": 24, "Te": 76}, "density_g_per_cm3": 5.47, "youngs_modulus_gpa": 17.475, "mean_coordination": 2.34, "mean_bond_length_angstrom": 2.719, "formation_energy_ev_per_atom": 0.122, "bulk_modulus_gpa": 16.345, "shear_modulus_gpa": 6.61, "failures": [], "structure_from_the_learned_potential": {"cubic_cell_side_angstrom": 14.87, "positions_angstrom": {"As": [[12.44, 7.678, 8.896], [14.728, 7.306, 5.79], [4.992, 4.45, 4.573], [5.184, 1.333, 11.496], [8.136, 0.198, 8.721], [6.767, 9.154, 7.356], [8.604, 6.543, 2.939], [1.499, 13.154, 5.001], [11.906, 9.747, 14.141], [1.607, 1.589, 8.663], [14.428, 8.122, 11.786], [5.433, 5.389, 8.213], [8.596, 6.028, 8.532], [0.34, 1.307, 6.569], [8.988, 8.136, 7.312], [8.861, 7.438, 0.686], [5.777, 11.735, 13.6], [1.012, 3.716, 3.893], [5.789, 8.134, 5.353], [6.419, 5.873, 5.987], [10.678, 3.631, 1.362], [6.532, 2.473, 4.888], [3.355, 13.763, 14.0], [6.625, 14.394, 2.113]], "Te": [[0.764, 5.827, 11.503], [4.286, 9.465, 1.704], [2.822, 5.155, 7.789], [5.569, 7.851, 9.314], [13.256, 11.374, 0.861], [2.709, 2.231, 1.575], [11.063, 5.175, 8.579], [8.922, 0.651, 2.863], [7.272, 13.86, 13.028], [13.866, 7.969, 14.33], [8.663, 12.162, 11.166], [9.787, 9.507, 9.399], [14.832, 13.136, 7.177], [3.744, 3.526, 10.94], [13.165, 0.074, 13.471], [14.488, 6.026, 8.783], [4.394, 12.002, 11.322], [11.104, 11.318, 7.615], [3.335, 8.989, 6.136], [8.233, 6.981, 10.97], [9.301, 0.328, 6.377], [7.544, 2.476, 11.853], [14.333, 13.53, 3.334], [5.876, 14.281, 4.625], [4.969, 2.392, 7.04], [3.353, 9.038, 13.803], [10.759, 0.432, 12.041], [7.305, 11.884, 1.866], [2.609, 14.04, 1.689], [7.598, 9.954, 12.98], [14.424, 2.032, 2.331], [10.81, 6.601, 12.196], [1.407, 10.986, 14.076], [12.651, 3.611, 14.444], [14.379, 2.206, 10.146], [2.5, 5.776, 14.172], [11.232, 3.771, 12.059], [11.174, 5.64, 5.579], [1.651, 9.741, 11.352], [6.436, 11.855, 9.413], [1.697, 0.167, 12.464], [1.914, 13.861, 9.005], [9.313, 1.473, 0.254], [4.071, 11.636, 6.934], [0.164, 8.027, 3.234], [6.394, 7.972, 14.807], [10.029, 12.427, 3.188], [2.046, 11.121, 2.099], [5.562, 14.745, 8.148], [4.848, 5.441, 12.582], [12.37, 1.528, 8.366], [8.706, 5.16, 14.31], [8.198, 2.777, 9.14], [12.214, 13.483, 5.085], [12.196, 10.95, 11.8], [11.491, 13.486, 0.787], [2.533, 0.73, 5.204], [2.453, 6.215, 5.279], [14.677, 5.392, 2.269], [5.097, 0.969, 14.128], [12.099, 8.184, 6.22], [13.946, 10.099, 8.933], [6.983, 3.699, 1.199], [8.394, 9.011, 3.83], [14.379, 12.893, 12.065], [11.254, 6.396, 2.702], [8.659, 12.254, 6.632], [11.88, 2.358, 3.441], [10.977, 9.752, 2.959], [5.465, 11.539, 4.425], [0.293, 9.877, 6.403], [8.82, 3.246, 5.954], [14.406, 3.762, 6.089], [11.487, 14.092, 9.639], [1.735, 3.031, 13.979], [5.268, 5.687, 2.236]]}}, "structure_relaxed_by_dft": {"cubic_cell_side_angstrom": 15.168, "positions_angstrom": {"As": [[12.533, 7.519, 8.936], [14.946, 7.628, 5.749], [5.042, 4.69, 4.71], [5.13, 1.385, 11.829], [8.281, 0.466, 8.898], [6.743, 9.439, 7.546], [8.897, 6.697, 2.869], [1.501, 13.284, 5.3], [12.124, 9.987, 14.553], [1.964, 1.61, 8.708], [14.478, 8.606, 11.875], [5.351, 5.641, 8.359], [8.746, 6.304, 8.669], [0.359, 1.254, 6.801], [9.215, 8.466, 7.515], [9.143, 7.329, 0.478], [5.962, 11.8, 13.658], [0.948, 3.727, 3.848], [5.762, 8.361, 5.52], [6.44, 6.13, 6.19], [10.706, 3.653, 1.418], [6.432, 2.609, 4.907], [3.467, 13.759, 14.27], [6.875, 14.691, 2.162]], "Te": [[0.525, 6.276, 11.459], [4.589, 9.859, 1.741], [2.783, 5.199, 7.849], [5.6, 8.034, 9.475], [13.551, 11.498, 1.037], [2.342, 2.112, 1.163], [11.089, 5.14, 8.64], [9.167, 0.622, 3.044], [7.212, 14.081, 13.123], [14.08, 8.137, 14.417], [8.942, 12.685, 11.383], [10.098, 9.773, 9.6], [0.152, 13.282, 7.588], [3.825, 3.633, 11.187], [13.483, 0.064, 13.906], [14.722, 6.021, 8.769], [4.862, 11.376, 11.301], [11.375, 11.57, 7.837], [3.309, 9.09, 6.329], [8.622, 7.038, 11.218], [9.373, 0.686, 6.513], [7.562, 2.39, 12.141], [14.618, 13.746, 3.655], [5.802, 14.394, 4.554], [4.922, 2.323, 7.114], [3.623, 9.048, 14.377], [11.119, 0.389, 12.455], [7.726, 12.234, 1.838], [2.684, 14.106, 1.648], [8.129, 10.332, 13.379], [14.601, 2.188, 2.274], [11.218, 6.82, 12.173], [1.614, 11.016, 14.337], [12.737, 3.749, 14.856], [0.15, 2.266, 10.5], [2.286, 5.873, 14.432], [11.481, 4.02, 12.413], [11.423, 5.643, 5.521], [1.323, 10.394, 11.613], [6.911, 12.157, 9.486], [1.837, 14.992, 12.683], [2.341, 14.144, 9.0], [9.572, 1.399, 0.41], [4.586, 11.576, 6.909], [0.358, 8.158, 3.211], [6.82, 8.334, 14.969], [10.325, 12.68, 3.389], [2.342, 11.348, 2.415], [5.767, 15.024, 8.267], [4.701, 5.546, 12.935], [13.008, 1.962, 9.031], [8.547, 4.996, 14.601], [7.932, 3.025, 9.463], [12.455, 13.815, 5.318], [12.315, 11.217, 12.276], [11.921, 13.706, 1.026], [2.332, 0.648, 5.123], [2.275, 6.375, 5.397], [14.848, 5.526, 2.398], [4.894, 0.964, 14.443], [12.057, 8.236, 6.39], [14.133, 9.996, 8.946], [6.982, 3.662, 1.313], [8.589, 9.121, 3.862], [14.77, 13.104, 12.509], [11.525, 6.588, 2.771], [9.009, 12.76, 6.94], [11.977, 2.498, 3.483], [11.173, 9.983, 3.027], [6.128, 11.649, 4.335], [0.274, 10.089, 6.501], [8.642, 3.468, 6.021], [14.662, 3.589, 6.063], [11.954, 14.757, 9.95], [1.282, 3.313, 14.1], [5.493, 5.803, 2.345]]}}, "run_times": ["melt and quench on a learned NEP in LAMMPS, and an anneal on PET-MAD-S 1.6, 6 runs (100 atoms): 1,026 to 1,107 s each on 4 vCPUs (AMD EPYC).", "r²SCAN+rVV10 relaxation in VASP, 6 runs (100 atoms): 1,043 to 3,271 s each on 16 vCPUs (AMD EPYC, Intel Xeon).", "r²SCAN response to a field in VASP (100 atoms): 10,950 s on 16 vCPUs (AMD EPYC).", "r²SCAN+rVV10 force constants in VASP (100 atoms): 1,281 s on 16 vCPUs (Intel Xeon).", "r²SCAN+rVV10 elastic constants in VASP, 6 runs (100 atoms): 1,040 to 2,381 s each on 16 vCPUs (AMD EPYC, Intel Xeon).", "HSE06 levels in VASP, 4 runs (100 atoms): 263 to 398 s each on 16 vCPUs (AMD EPYC, Intel Xeon).", "r²SCAN optical spectrum in VASP, 4 runs (100 atoms): 562 to 887 s each on 16 vCPUs (AMD EPYC).", "r²SCAN response to a field in VASP, with no result, 3 runs: 68 to 173 s each on 16 vCPUs (AMD EPYC, Intel Xeon)."]}